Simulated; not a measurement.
{"formula": "Zr2ON2", "space_group": "C2/m", "property": "electric field gradients and quadrupole couplings", "method": {"name": "r²SCAN", "program": "dft", "known_error": "In our tests on 74 crystals, 83 quadrupole couplings of various elements lay typically 10% from the measured ones, and within 25% four times in five, though small ones can be far off."}, "notes": ["The gradients are for atoms at rest. Vzz is the tensor's principal value of largest size. A coupling is the size of eQVzz/h, for the isotope's tabulated quadrupole moment Q (Stone, IAEA, INDC(NDS)-0833, 2021). A site's number counts its element's sites in the structure's order.", "The remaining notes are on the crystal's structure and ground state.", "The gap in r²SCAN is typically 20 to 30% too narrow, by our tests."], "caution": "Some of these results are doubtful; see the notes after them.", "values": {"sites": {"Zr1": {"Vzz_1e21_V_per_m2": 13.4, "asymmetry": 0.21, "isotope": "91Zr", "quadrupole_coupling_size_MHz": 57.2, "highest_NQR_line_MHz": 17.0}, "Zr2": {"Vzz_1e21_V_per_m2": 8.0, "asymmetry": 0.66, "isotope": "91Zr", "quadrupole_coupling_size_MHz": 34.0, "highest_NQR_line_MHz": 9.54}, "O": {"Vzz_1e21_V_per_m2": 1.25, "asymmetry": 0.85, "isotope": "17O", "quadrupole_coupling_size_MHz": 0.771, "highest_NQR_line_MHz": 0.209}, "N1": {"Vzz_1e21_V_per_m2": 2.13, "asymmetry": 0.25, "Vzz_axis": "at 84° to its shortest bond (to Zr)", "isotope": "14N", "quadrupole_coupling_size_MHz": 1.05, "highest_NQR_line_MHz": 0.857}, "N2": {"Vzz_1e21_V_per_m2": -1.96, "asymmetry": 0.35, "Vzz_axis": "at 23° to its shortest bond (to Zr)", "isotope": "14N", "quadrupole_coupling_size_MHz": 0.97, "highest_NQR_line_MHz": 0.811}}}, "structure": {"cell": {"a": 10.667, "b": 4.249, "c": 6.914, "beta": 116.29}, "sites": [["Zr", "4i", 0.0205, 0, 0.2814], ["Zr", "4i", 0.326, 0, 0.9058], ["O", "4i", 0.1367, 0, 0.6178], ["N", "4i", 0.1586, 0, 0.0424], ["N", "4i", 0.4686, 0, 0.7741]], "relaxed_in": "r²SCAN", "starting_structure": "a calculated one from the Alexandria database"}, "ground_state": {"method": "r²SCAN", "program": "dft", "energy_above_hull_meV_per_atom": 89, "magnetic_order": "none"}, "notes_on_the_results": {"notes": ["By Löwdin's projections, N1's p orbital along the axis of Vzz holds 1.41 electrons, and the two across it 1.45 each on average; N2's p orbital along the axis of Vzz holds 1.47 electrons, and the two across it 1.40 each on average. These counts move charge from anions to cations, so they compare only between sites with like neighbours, and to about 0.03 electron. In our tests an imbalance of under 0.2 electron followed the gradient poorly.", "Where the asymmetry is near 1, Vzz's sign and axis say little.", "The remaining notes are on the crystal's structure and ground state.", "The crystal lies 89 meV per atom above another structure of this formula, one from the Materials Project in space group P1."]}, "run_times": {"this_property": ["r²SCAN single point with electric field gradients (10 atoms, 288 k-points): 23 s on 4 vCPUs (Intel Xeon).", "r²SCAN single point (10 atoms, 288 k-points): 30 s on 4 vCPUs (Intel Xeon).", "Together these used 3.5 vCPU-minutes."]}}